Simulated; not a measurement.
{"formula": "KFeIrP2", "space_group": "I-4m2", "property": "electric field gradients and quadrupole couplings", "method": {"name": "r²SCAN", "program": "dft", "known_error": "These runs use the DFT code's usual PAW data, as the ground state did."}, "notes": ["The gradients are for atoms at rest. Vzz is the tensor's principal value of largest size. A coupling is the size of eQVzz/h, for the isotope's tabulated quadrupole moment Q (Stone, IAEA, INDC(NDS)-0833, 2021).", "Spin–orbit coupling is left out, which can move the gradients at and beside Ir. In our tests it moved some heavy elements' by next to nothing, and Bi's in Bi₂Se₃ by over half.", "The gradients are those of the magnetic state, whose order, uneven filling of the orbitals or slight distortion can give a site a gradient or an asymmetry that the structure's symmetry forbids. Where it makes a site's atoms differ, the largest is given. An NQR line leaves out the hyperfine field of that order, which would split it.", "The remaining notes are on the crystal's structure and ground state.", "r²SCAN can give a metal moments that are too large, or that the real one lacks, and can choose the wrong order."], "caution": "Some of these results are doubtful; see the notes after them.", "structure": {"cell": {"a": 3.881, "c": 13.096}, "sites": [["K", "2a", 0, 0, 0], ["Fe", "2c", 0, 0.5, 0.25], ["Ir", "2d", 0, 0.5, 0.75], ["P", "4e", 0, 0, 0.3446]], "relaxed_in": "r²SCAN", "starting_structure": "a calculated one from the Alexandria database"}, "values": {"sites": {"K": {"Vzz_1e21_V_per_m2": -1.27, "asymmetry": 0.05, "isotope": "39K", "quadrupole_coupling_size_MHz": 1.85, "highest_NQR_line_MHz": 0.928}, "Fe": {"Vzz_1e21_V_per_m2": 0.55, "asymmetry": 0.27}, "Ir": {"Vzz_1e21_V_per_m2": 18.6, "asymmetry": 0.02, "Vzz_axis": "along c", "isotope": "191Ir", "quadrupole_coupling_size_MHz": 366, "highest_NQR_line_MHz": 183}, "P": {"Vzz_1e21_V_per_m2": 2.83, "asymmetry": 0.08}}}, "ground_state": {"method": "r²SCAN", "program": "dft", "energy_above_hull_meV_per_atom": null, "magnetic_order": "antiferromagnetic"}, "notes_on_the_results": {"notes": ["By Löwdin's projections in the DFT code, Ir's d orbitals hold 8.08 electrons, and dxy + dx²−y² − (dxz + dyz)/2 − dz² is −0.16, with z along the axis of Vzz. These counts move charge from anions to cations, so they compare only between sites with like neighbours, and to about 0.03 electron. A positive imbalance makes Vzz more positive, but uneven p orbitals, which aren't counted, often outweigh it.", "The gradient at Ir is less sure than the known error says.", "At K, Fe and P, a coarser mesh of k-points may change the gradient by up to a quarter, or by 0.04 × 10²¹ V/m² where it is small.", "The remaining notes are on the crystal's structure and ground state.", "The ground state's bands, in r²SCAN, touch or overlap only slightly, and that functional can close a real gap.", "We don't give the energy above the hull, which is in doubt."]}, "run_times": {"this_property": ["r²SCAN single point with electric field gradients, 3 runs (10 atoms, 2,160 k-points, spin-polarised): 54 s to 2.7 min each on 16 vCPUs (Intel Xeon), summing to 6.0 min.", "r²SCAN search for the lowest filling of the orbitals with electric field gradients (10 atoms, 2,160 k-points, spin-polarised): 3.1 min on 16 vCPUs (Intel Xeon).", "r²SCAN single point with electric field gradients on a coarser k-mesh as a check, 3 runs (10 atoms, 900 k-points, spin-polarised): 2.0 to 2.4 min each on 4 vCPUs (Intel Xeon), summing to 6.8 min.", "r²SCAN search for the lowest filling of the orbitals with electric field gradients on a coarser k-mesh as a check (10 atoms, 900 k-points, spin-polarised): 4.5 min on 4 vCPUs (Intel Xeon).", "r²SCAN single point (10 atoms, 200 k-points, spin-polarised): 90 s on 4 vCPUs (Intel Xeon).", "Together these used 3.3 vCPU-hours."]}}